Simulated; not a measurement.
{"formula": "Sr6RhBi2", "space_group": "P-62m", "property": "magnetic ground state among collinear orders", "method": {"name": "r²SCAN+rVV10", "program": "dft", "known_error": "On metals with no moment on V to Ni or in an f shell in our tests, it told rightly whether a magnet has a net moment or is an antiferromagnet in 4 of 7, gave moments to 7 of 18 that have no magnetic order, and made weak magnets' moments several times too large. Its competing phases and elements may have used any of our builds. Put on one zero, their energies agreed within 0.13 meV per atom in nine of ten, but about one magnetic run in fifty ended in another state."}, "notes": ["The moments are spins alone, and a site's is that within a sphere whose radius is about 0.4 of its atom's shortest bond.", "A label such as Sr1 counts that element's sites, in the structure's order.", "r²SCAN+rVV10 can give a metal moments that are too large, or that the real one lacks, and can choose the wrong order."], "caution": "Some of these results are doubtful; see the notes after them.", "structure": {"cell": {"a": 8.814, "c": 4.786}, "sites": [["Sr", "3f", 0.4047, 0, 0], ["Sr", "3g", 0.7595, 0, 0.5], ["Rh", "1a", 0, 0, 0], ["Bi", "2d", "1/3", "2/3", 0.5]], "relaxed_in": "r²SCAN+rVV10", "starting_structure": "a calculated one from the Alexandria database"}, "values": {"magnetic_order": "antiferromagnetic", "kind_of_order_is_decided_in_this_method": true, "net_moment_μB_per_formula_unit": 0.0, "site_moments_μB": {"Sr1": [0.07, -0.07], "Rh": [0.35, -0.35]}, "list_of_orders": [{"order": "the ground state's order (spins opposed in all of the Rh–Rh pairs at 4.78 Å and none at 8.82 Å)", "energy_meV_per_magnetic_atom": -24}, {"order": "spins opposed in all of the Rh–Rh pairs at 4.78 Å and 2/3 at 8.82 Å", "energy_meV_per_magnetic_atom": -17.8}, {"order": "parallel spins (0.2 μB on Rh)", "energy_meV_per_magnetic_atom": 0}, {"order": "spins opposed in none of the Rh–Rh pairs at 4.78 Å and 2/3 at 8.82 Å", "energy_meV_per_magnetic_atom": 13.6}]}, "ground_state": {"method": "r²SCAN+rVV10", "program": "dft", "energy_above_hull_meV_per_atom": 56}, "notes_on_the_results": {"notes": ["By their coarse meshes of k-points, the list's energies can be several meV off.", "Spins are opposed in all of the Rh–Rh pairs at 4.79 Å. The spins form alternating (001) layers, 4.8 Å apart.", "This is the lowest state found from five collinear starts. The list's distances and energies, per Rh, are from rougher runs with fewer k-points, on the structure relaxed from parallel spins. With the two compared states relaxed and with the full k-points, this state lies 25 meV per Rh below parallel spins. The list leaves out the state without moments, which lies at +93.", "Its bands and formation energy have no values with spin–orbit coupling, since the further runs for that didn't find the crystal's magnetic state again.", "The sizes of their spin moments in μB with the coupling, and in brackets without it, are: Rh 0.37 (0.00).", "The ground state leaves out spin–orbit coupling, which is strong on Rh, and can change or remove the moments, and with them the order and any gap."]}}